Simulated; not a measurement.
{"formula": "InGeMoO6", "space_group": "P4_2nm", "property": "Bader charges", "method": {"name": "r²SCAN+U (U = 2.7 eV on Mo), with Bader's analysis of the density", "program": "our DFT code", "known_error": "In our tests on over 100 crystals, our DFT code's and VASP's mean charges of an element differed by 0.01 e in the median, and by about 0.3 e at most, in perchlorates, where our DFT code's match a calculation with all the electrons."}, "notes": ["A Bader charge is not an oxidation state: in a salt it's usually smaller, and in an alloy it also counts how the atoms share the space.", "Our own script averages the atoms' charges, and gives any maximum of the density on a bond between two like atoms of a non-metal or metalloid to those atoms.", "The remaining notes are on the crystal's structure and ground state.", "The gap in r²SCAN+U may be too narrow, but a U on Mo or W can also open a gap in a crystal that is really a metal.", "r²SCAN+U can choose the wrong magnetic order, or give one to a crystal that really has none.", "A U can give moments to a compound with one d electron that really has none, as it does the metal SrVO₃, and VO₂, whose ions really pair."], "values": {"mean_charges_e": {"In": 2.04, "Ge": 2.56, "Mo": 2.7, "O": -1.22}, "mean_basin_volumes_Å3": {"In": 11.1, "Ge": 6.2, "Mo": 9.5, "O": 12.1}}, "structure": {"cell": {"a": 4.61, "c": 9.335}, "sites": [["In", "2a", 0, 0, 0], ["Ge", "2a", 0, 0, 0.3349], ["Mo", "2a", 0, 0, 0.666], ["O", "4c", 0.1802, 0.1802, 0.4969], ["O", "4c", 0.2055, 0.2055, 0.1849], ["O", "4c", 0.213, 0.213, 0.8251]], "relaxed_in": "r²SCAN+U (U = 2.7 eV on Mo)", "starting_structure": "a calculated one from the Alexandria database"}, "ground_state": {"method": "r²SCAN+U", "program": "our DFT code", "energy_above_hull_meV_per_atom": 43, "magnetic_order": "antiferromagnetic"}, "run_times": {"this_property": ["Our DFT code, r²SCAN+U single point with Bader charges (18 atoms, 192 k-points, spin-polarised): 39 s on 16 vCPUs (AMD EPYC)."]}}